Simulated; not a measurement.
{"formula": "GaZrSe", "space_group": "I4/mmm", "property": "electric field gradients and quadrupole couplings", "method": {"name": "r²SCAN", "program": "dft", "known_error": "In our tests on 74 crystals, 83 quadrupole couplings of various elements lay typically 10% from the measured ones, and within 25% four times in five, though small ones can be far off."}, "notes": ["The gradients are for atoms at rest. Vzz is the tensor's principal value of largest size. A coupling is the size of eQVzz/h, for the isotope's tabulated quadrupole moment Q (Stone, IAEA, INDC(NDS)-0833, 2021)."], "caution": "Some of these results are doubtful; see the notes after them.", "values": {"sites": {"Ga": {"Vzz_1e21_V_per_m2": -9.94, "asymmetry": 0.96, "Vzz_axis": "along c", "isotope": "69Ga", "quadrupole_coupling_size_MHz": 41.1, "highest_NQR_line_MHz": 23.5}, "Zr": {"Vzz_1e21_V_per_m2": 0.66, "asymmetry": 0.0, "isotope": "91Zr", "quadrupole_coupling_size_MHz": 2.8, "highest_NQR_line_MHz": 0.841}, "Se": {"Vzz_1e21_V_per_m2": -3.35, "asymmetry": 0.0}}}, "structure": {"cell": {"a": 3.705, "c": 16.812}, "sites": [["Ga", "4c", 0, 0.5, 0], ["Zr", "4e", 0, 0, 0.1344], ["Se", "4e", 0, 0, 0.3093]], "relaxed_in": "r²SCAN", "starting_structure": "a calculated one from the Alexandria database"}, "ground_state": {"method": "r²SCAN", "program": "dft", "energy_above_hull_meV_per_atom": 48, "magnetic_order": "none"}, "notes_on_the_results": {"notes": ["By Löwdin's projections, Ga's p orbital along the axis of Vzz holds 0.94 electrons, and the two across it 0.67 each on average. These counts move charge from anions to cations, so they compare only between sites with like neighbours, and to about 0.03 electron. In our tests such counts followed large changes of a gradient, but not always those of about 10%.", "At Zr and Se, a coarser mesh of k-points may change the gradient by up to a quarter, or by 0.04 × 10²¹ V/m² where it is small.", "Where the asymmetry is near 1, Vzz's sign and axis say little.", "The remaining notes are on the crystal's structure and ground state.", "Another structure of this formula, one from Alexandria in space group P4/nmm, lies 15 meV per atom below the crystal."]}, "run_times": {"this_property": ["r²SCAN single point with electric field gradients (6 atoms, 3,456 k-points): 13 s on 16 vCPUs (Intel Xeon).", "r²SCAN single point with electric field gradients (6 atoms, 1,600 k-points): 51 s on 4 vCPUs (Intel Xeon).", "r²SCAN single point (6 atoms, 800 k-points): 25 s on 4 vCPUs (Intel Xeon).", "Together these used 8.5 vCPU-minutes."]}}